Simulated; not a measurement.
{"formula": "VAgAl2", "space_group": "P4/mmm", "property": "electric field gradients and quadrupole couplings", "method": {"name": "r²SCAN", "program": "dft", "known_error": "In our tests on 74 crystals, none a known magnet or with a U, 83 quadrupole couplings lay typically 10% from the measured ones, but small ones can be far off, and in four salts with nearly degenerate d orbitals Fe's Mössbauer splittings were mostly 1.6 to 3 times too large."}, "notes": ["The gradients are for atoms at rest. Vzz is the tensor's principal value of largest size. A coupling is the size of eQVzz/h, for the isotope's tabulated quadrupole moment Q (Stone, IAEA, INDC(NDS)-0833, 2021).", "The gradients are those of the magnetic state, whose order, uneven filling of the orbitals or slight distortion can give a site a gradient or an asymmetry that the structure's symmetry forbids. Where it makes a site's atoms differ, the largest is given. An NQR line leaves out the hyperfine field of that order, which would split it."], "caution": "Some of these results are doubtful; see the notes after them.", "structure": {"cell": {"a": 2.761, "c": 7.983}, "sites": [["V", "1a", 0, 0, 0], ["Ag", "1b", 0, 0, 0.5], ["Al", "2h", 0.5, 0.5, 0.2351]], "relaxed_in": "r²SCAN", "starting_structure": "a calculated one from the Alexandria database"}, "values": {"sites": {"V": {"Vzz_1e21_V_per_m2": 2.44, "asymmetry": 0.0, "isotope": "51V", "quadrupole_coupling_size_MHz": 3.06, "highest_NQR_line_MHz": 0.657}, "Ag": {"Vzz_1e21_V_per_m2": 2.3, "asymmetry": 0.0}, "Al": {"Vzz_1e21_V_per_m2": 0.17, "asymmetry": 0.0, "Vzz_axis": "along c", "isotope": "27Al", "quadrupole_coupling_size_MHz": 0.612, "highest_NQR_line_MHz": 0.184}}}, "ground_state": {"method": "r²SCAN", "program": "dft", "energy_above_hull_meV_per_atom": 93, "magnetic_order": "antiferromagnetic"}, "notes_on_the_results": {"notes": ["By Löwdin's projections, Al's p orbital along the axis of Vzz holds 0.92 electrons, and the two across it 0.80 each on average. These counts move charge from anions to cations, so they compare only between sites with like neighbours, and to about 0.03 electron. In our tests an imbalance of under 0.2 electron followed the gradient poorly.", "At V and Ag, a coarser mesh of k-points may change the gradient by up to a quarter, or by 0.04 × 10²¹ V/m² where it is small.", "The remaining notes are on the crystal's structure and ground state.", "Only some starts reach its moments, and DFT often gives such a metal moments that the real one lacks, so this one's may not be real."]}, "run_times": {"this_property": ["r²SCAN single point with electric field gradients, 2 runs (8 atoms, spin-polarised): 14 s (1,600 k-points) and 18 s (3,087 k-points) on 16 vCPUs (AMD EPYC).", "r²SCAN single point (8 atoms, 1,728 k-points, spin-polarised): 29 s on 16 vCPUs (AMD EPYC).", "Together these used 16 vCPU-minutes."]}}